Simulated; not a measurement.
{"formula": "CsAg5Cl8", "space_group": "P-1", "property": "band gap", "method": {"name": "HSE06, without phonons or spin–orbit coupling", "program": "dft", "known_error": "We have no test on such magnets, and in our tests on 44 magnetic insulators of 3d metals HSE06 missed the measured gap by 0.7 eV on average."}, "notes": ["Coordinates of k are in the reciprocal axes of the conventional cell.", "The remaining notes are on the crystal's structure and ground state.", "r²SCAN+rVV10 can choose the wrong magnetic order, or give one to a crystal that really has none."], "values": {"band_gap_eV": 0.32, "gap_type": "indirect", "valence_top_at": "zone-boundary point k = (0, 0.5, 0)", "conduction_bottom_at": "zone-boundary point k = (0, 0, 0.5)", "least_direct_gap_eV": 0.5, "least_direct_gap_at": "zone-boundary point k = (0.5, 0, 0)", "sizes_of_the_largest_moments_within_atomic_spheres_μB": {"Ag": 0.31, "Cl": 0.14}}, "structure": {"cell": {"a": 4.049, "b": 9.174, "c": 9.679, "alpha": 75.14, "beta": 77.9, "gamma": 85.89}, "sites": [["Cs", "1a", 0, 0, 0], ["Ag", "1e", 0.5, 0.5, 0], ["Ag", "2i", 0.1015, 0.4745, 0.6798], ["Ag", "2i", 0.2094, 0.8375, 0.5892], ["Cl", "2i", 0.1319, 0.673, 0.8451], ["Cl", "2i", 0.2918, 0.3354, 0.4778], ["Cl", "2i", 0.2936, -0.0011, 0.3281], ["Cl", "2i", 0.4542, 0.6803, 0.1587]], "relaxed_in": "r²SCAN+rVV10", "starting_structure": "a calculated one from the Alexandria database"}, "ground_state": {"method": "r²SCAN+rVV10", "program": "dft", "energy_above_hull_meV_per_atom": 39, "band_gap_eV": 0.08, "magnetic_order": "antiferromagnetic"}, "run_times": {"this_property": ["HSE06 single point with band energies, 2 runs (14 atoms, 20 k-points, spin-polarised): 49 s (bands at 7 k-points) and 90 s (bands at 13 k-points) on 16 vCPUs (AMD EPYC).", "PBEsol+U single point (14 atoms, 12 k-points, spin-polarised): 21 s on 4 vCPUs (Intel Xeon).", "HSE06 single point (14 atoms, 20 k-points, spin-polarised): 2.1 min on 16 vCPUs (Intel Xeon).", "Together these used 73 vCPU-minutes."]}}